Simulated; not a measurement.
{"formula": "AgGaSe2", "space_group": "I-42d", "property": "elastic stiffness", "method": {"name": "r²SCAN, from the stresses under strains of about 1% with the atoms relaxed, at 0 K", "program": "dft", "known_error": "In our tests of r²SCAN on semiconductors and insulators without moments, the bulk modulus was typically 6% from the measured one (167 crystals), and the shear modulus 4%, mostly too high (57)."}, "notes": ["The constants are the independent ones, in Voigt's notation, with x along a and y in the plane of a and b.", "The first three moduli are a polycrystal's, as Hill's means of Reuss's and Voigt's bounds, and they give the sound speeds and the Debye temperature. The hydrostatic bulk modulus is a single crystal's, in the limit of zero pressure. The minimum conductivity is Cahill's estimate of what vibrations alone would carry in the same solid fully disordered, at high temperature, and isn't the crystal's.", "An elastically stable crystal can still have unstable vibrations.", "The remaining notes are on the crystal's structure and ground state.", "r²SCAN puts Cu's and Ag's filled d levels too high, so such a compound's gap is typically 0.6 to 1.1 eV too narrow, and can close."], "structure": {"cell": {"a": 6.016, "c": 10.995}, "sites": [["Ag", "4a", 0, 0, 0], ["Ga", "4b", 0, 0, 0.5], ["Se", "8d", 0.2823, 0.25, 0.125]], "relaxed_in": "r²SCAN", "starting_structure": "a measured one from the Crystallography Open Database"}, "values": {"bulk_modulus_GPa": 57.5, "shear_modulus_GPa": 17.2, "young_modulus_GPa": 47.0, "poisson_ratio": 0.36, "elastically_stable": true, "elastic_constants_GPa": {"C11": 76.5, "C12": 49.7, "C13": 49.9, "C33": 66.7, "C44": 20.6, "C66": 27.0}, "density_g_per_cm3": 5.6, "hydrostatic_bulk_modulus_GPa": 57.3, "bulk_modulus_bounds_GPa": [57.3, 57.6], "shear_modulus_bounds_GPa": [16.2, 18.3], "universal_anisotropy_index": 0.67, "bulk_over_shear_modulus": 3.33, "young_moduli_along_x_y_z_GPa": [35.3, 35.3, 27.2], "linear_compressibilities_along_x_y_z_per_TPa": [4.89, 4.89, 7.68], "longitudinal_sound_speed_km_per_s": 3.79, "transverse_sound_speed_km_per_s": 1.75, "mean_sound_speed_km_per_s": 1.98, "debye_temperature_K": 202, "minimum_lattice_thermal_conductivity_W_per_m_K": 0.48}, "measured": ["The measured elastic constants are C₁₁ = 80.1 GPa, C₁₂ = 51.6 GPa, C₁₃ = 52.6 GPa, C₃₃ = 70.7 GPa, C₄₄ = 21.2 GPa and C₆₆ = 24.7 GPa, by neutron scattering (quoted by Rodríguez Peña, thesis, 2019).", "Crystals usually soften as they warm, so a modulus that is measured at room temperature tends to lie below the true one at 0 K.", "Measured: Debye temperature 156 K (chalcopyrite).", "Measured: bulk modulus 59.8 GPa (chalcopyrite).", "Measured: bulk modulus 65 GPa (chalcopyrite).", "Measured: density 5.84 g/cm³ (chalcopyrite, X-ray).", "Measured: density 5.7 g/cm³ (chalcopyrite, 298 K)."], "ground_state": {"method": "r²SCAN", "program": "dft", "energy_above_hull_meV_per_atom": 0, "magnetic_order": "none"}, "run_times": {"this_property": ["r²SCAN relaxation in a fixed cell for the elastic constants, 4 runs (8 atoms, 245 k-points): from 38 s (4 steps) to 89 s (5 steps) on 16 vCPUs, summing to 4.7 min.", "r²SCAN relaxation in a fixed cell for the elastic constants (8 atoms, 245 k-points, 1 step): 50 s on 4 vCPUs (AMD EPYC).", "r²SCAN single point for the elastic constants (8 atoms, 245 k-points): 21 s on 4 vCPUs (Intel Xeon).", "Together these used 79 vCPU-minutes."]}}